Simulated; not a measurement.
{"formula": "Cr2MnRu", "space_group": "P4mm", "property": "orbital make-up of the electronic states", "method": {"name": "r²SCAN, with Löwdin's projections of the states", "program": "our DFT code", "known_error": "In our tests on 61 crystals, our DFT code and VASP agreed within 0.05 eV on a centre and 1 point on a share nine times in ten, but another choice of orbitals often changes a share by 10 to 60% of itself, and typically moves a centre by 0.1 eV, or by 0.3 for an early metal's d and 0.7 for a metal's p."}, "notes": ["Our DFT code projects the states on free atoms' orbitals, made orthogonal by Löwdin's method, and our own script averages over energy, so counts and shares are approximate.", "A shell's centre is the mean energy of the middle 80% of its filled states, over all its element's atoms, and its marks are the means around their 10% and 90% points. Its count includes its share of the bonds, so a formally empty shell has one too.", "Energies are from the Fermi level, and states are counted down to −12 eV, or −17 for Cr 3d. A shell may have gaps between its marks, so its centre is a mean and needn't be a level. Weight in a distant band can pull a mark far out, and the centre too.", "Densities of states are of both spins, and are converged to about 5%, except beside narrow peaks and in dips. Those at the Fermi level are averaged over about 0.1 eV, so beside a steep edge they take in its tail.", "The rest of the states lies in shells that aren't named, such as most elements' outer s, or in no orbital, as between the atoms. Most metals' empty p shells aren't projected on, so their neighbours' counts and shares take in part of that weight.", "The remaining notes are on the crystal's structure and ground state.", "r²SCAN puts the magnetic metals Cr, Fe and Co too low in energy beside many of their compounds, so one that has been made can seem unstable, most of all where that element is among its competing phases.", "r²SCAN can give a metal moments that are too large, or that the real one lacks, and can choose the wrong order.", "r²SCAN's large moments on Cr made several metals' volumes over 5% too large in our tests."], "structure": {"cell": {"a": 2.992, "c": 6.006}, "sites": [["Cr", "1a", 0, 0, 0], ["Cr", "1b", 0.5, 0.5, 0.249], ["Mn", "1a", 0, 0, 0.497], ["Ru", "1b", 0.5, 0.5, 0.7573]], "relaxed_in": "r²SCAN", "starting_structure": "a calculated one from the Alexandria database"}, "values": {"filled_shells": {"Cr 3d": {"electrons_per_atom": 5.0, "centre_eV": -2.58, "lower_mark_eV": -4.2, "upper_mark_eV": -1.0}, "Mn 3d": {"electrons_per_atom": 5.5, "centre_eV": -3.02, "lower_mark_eV": -4.6, "upper_mark_eV": -1.1}, "Ru 4d": {"electrons_per_atom": 7.4, "centre_eV": -2.8, "lower_mark_eV": -4.7, "upper_mark_eV": -0.7}}, "states_at_the_fermi_level_per_eV_per_atom": 0.33, "mean_states_per_eV_per_atom_in_ranges_from_the_fermi_level": {"−1.5 to 0 eV": 0.81, "−0.3 to 0 eV": 0.54, "0 to 0.3 eV": 0.45, "0 to 1.5 eV": 1.04}, "shares_at_the_fermi_level_percent": {"Ru 4d": 42, "Cr 3d": 33, "Mn 3d": 8, "the rest": 17}, "states_at_the_fermi_level_per_eV_per_atom_of_its_element": {"Cr 3d": 0.21, "Mn 3d": 0.11, "Ru 4d": 0.54}}, "ground_state": {"method": "r²SCAN", "program": "our DFT code", "energy_above_hull_meV_per_atom": 83, "magnetic_order": "ferrimagnetic"}, "notes_on_the_results": {"notes": ["Within 1.5 eV of the Fermi level the density of states, per eV and atom and averaged over about 0.1 eV, is highest (1.53) at +1.35 eV. Within 1.5 eV of the Fermi level it is lowest (0.31) at +0.05 eV."]}, "run_times": {"this_property": ["Our DFT code, r²SCAN single point with density of states (4 atoms, 864 k-points, 5,324-point k-mesh for the density of states, spin-polarised): 2.8 min on 4 vCPUs (Intel Xeon)."]}}